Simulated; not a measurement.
{"formula": "Ca2CoWO6", "space_group": "C2/m", "property": "altermagnetism and spin splitting", "method": {"name": "r²SCAN+U (U = 2.3 eV on Co and 3 eV on W)", "program": "dft", "known_error": "Its classing of a given order agreed with a second analysis for all 137 antiferromagnets in our tests, so it is as sure as the calculated order and structure."}, "notes": ["In the calculated order, spins are opposed in half of the Co–Co pairs at 5.50 Å and in all at 7.78 Å. The real crystal's pattern can be another.", "The values leave out spin–orbit coupling.", "The remaining notes are on the crystal's structure and ground state.", "In our tests on oxides, the gap in r²SCAN with a U missed measured ones by 0.5 eV on average, and was about as often too wide as too narrow.", "r²SCAN+U can choose the wrong magnetic order, or give one to a crystal that really has none."], "structure": {"cell": {"a": 9.502, "b": 5.498, "c": 5.501, "beta": 125.12}, "sites": [["Ca", "4i", 0.2505, 0, 0.7314], ["Co", "2a", 0, 0, 0], ["W", "2d", 0, 0.5, 0.5], ["O", "4i", 0.2641, 0, 0.1639], ["O", "8j", 0.0551, 0.2572, 0.3169]], "relaxed_in": "r²SCAN+U (U = 2.3 eV on Co and 3 eV on W)", "starting_structure": "a calculated one from the Alexandria database"}, "values": {"is_altermagnet": false, "largest_spin_moment_within_a_sphere_μB": 2.61}, "ground_state": {"method": "r²SCAN+U", "program": "dft", "energy_above_hull_meV_per_atom": 26, "magnetic_order": "antiferromagnetic"}, "notes_on_the_results": {"notes": ["It isn't an altermagnet, since a translation takes one spin's atoms to the other's, which makes the two spins' bands the same at every k-point. None of the orders that were searched is one.", "The remaining notes are on the crystal's structure and ground state.", "The crystal lies 26 meV per atom above another structure of this formula, a measured one (COD 7222332) in space group P2_1/c."]}}